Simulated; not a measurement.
{"formula": "K2Ca(SO4)2·H2O", "space_group": "P2_1/m", "property": "lattice thermal conductivity", "of": {"temperature_K": 300}, "method": {"name": "the phonons' Boltzmann equation with three-phonon, four-phonon and isotope scattering, and wave-like tunnelling between branches, on forces from r²SCAN", "program": "The DFT code, phono3py 4.13 and FourPhonon 1.3, with our own scripts for the force constants", "known_error": "In our tests near 300 K, some in PBEsol, crystals that were too anharmonic for this method or had imaginary modes came out at 0.3 to 4 times the measured value."}, "notes": ["An element's sites are numbered in the order in which the structure lists them.", "Wavevectors q are in the reciprocal axes of the conventional cell.", "The remaining notes are on the crystal's structure and ground state.", "The gap in r²SCAN is typically 20 to 30% too narrow, by our tests."], "caution": "Some of these results are doubtful; see the notes after them.", "values": {"conductivity_W_per_m_K": null}, "structure": {"cell": {"a": 6.23, "b": 7.119, "c": 9.741, "beta": 103.94}, "sites": [["K", "4f", 0.1954, 0.0078, 0.3359], ["Ca", "2e", 0.3333, 0.25, 0.9673], ["H", "4f", 0.4038, 0.6397, 0.7518], ["S", "2e", 0.2665, 0.25, 0.6381], ["S", "2e", 0.8393, 0.25, 0.9886], ["O", "2e", 0.0182, 0.25, 0.1183], ["O", "2e", 0.0525, 0.25, 0.5314], ["O", "2e", 0.4499, 0.25, 0.5657], ["O", "2e", 0.5009, 0.25, 0.2231], ["O", "2e", 0.9427, 0.25, 0.8664], ["O", "4f", 0.2804, 0.0828, 0.7317], ["O", "4f", 0.3063, 0.5832, 0.0199]], "relaxed_in": "r²SCAN", "starting_structure": "a measured one from the Crystallography Open Database"}, "ground_state": {"method": "r²SCAN", "program": "dft", "energy_above_hull_meV_per_atom": 0, "magnetic_order": "none"}, "notes_on_the_results": {"notes": ["The conductivity isn't settled, since the calculation gives its phonons a mean width of 11.2% of their frequencies, which is too wide for the method, whose limit is 8%. That width may be the method's error, since the crystal has stiff bonds, with phonons up to 3499 cm⁻¹, and where such bonds swing, as in a molecular ion, this method can overstate four-phonon scattering. Without four-phonon scattering, whose calculated rates are unsure once they are so high, the mean width would be 3.7%. The fitted force constants give no imaginary phonon.", "The solution itself came to 0.90 W/(m K), as a mean over directions. That and the figures below may be far off, and count as no values. In our tests, crystals that were too anharmonic mostly came out at 0.4 to 0.9 times their measured conductivities, but CuI at 4 times. The force constants were fitted to the forces in 70 randomly displaced supercells, with Born charges found by perturbation theory with r²SCAN.", "By direction, the solution came to 0.91 W/(m K) along a, 1.05 along b and 0.72 along c, and its principal values are 0.72, 0.93 and 1.05. The lowest lies 4° from c.", "The heat capacity is 2.04 MJ/(m³ K). In displacements as large as classical thermal motion's, the cubic forces are 15% of the harmonic ones. The strongest bonds set that figure, which says little of a loosely held atom. Over all the modes, most of which carry little heat, the phonons' widths are on average 11.2% of their frequencies, and would be 3.7% without four-phonon scattering. Four-phonon collisions make 29% of the scattering of those that carry the heat.", "Half of the heat is carried by phonons below 47 cm⁻¹, and nine tenths below 201, in a spectrum that reaches 3499 and whose widest gap runs from 1641 to 3447. Half is carried by free paths of over 5.0 nm, in modes that hold 0.70% of the heat capacity. Half is carried by phonons that are faster than 2.3 km/s, and half by those that live longer than 2.2 ps. These medians follow whichever modes still carry the heat, so more scattering can raise them.", "By frequency, in steps of 50 cm⁻¹ from zero, the shares of the heat are 56, 21, 6, 6, 4 and 3%, with 3% above 300. By branch, counted from the lowest at each wavevector, the first 6 carry 22, 26, 20, 3, 2 and 1%, and the other 90 together 26%.", "These are the 8 modes with the largest shares of the heat on this mesh of 175 wavevectors, each with its number of equivalent wavevectors, its frequency, speed and lifetime, and their joint share: branch 3 at q = (0, 0, 1/5), ×2, 33 cm⁻¹, 4.6 km/s, 6.4 ps, 5.8%; branch 1 at q = (0, 0, 1/5), ×2, 16 cm⁻¹, 2.2 km/s, 14 ps, 2.9%; branch 2 at q = (0, 1/5, 1/5), ×4, 32 cm⁻¹, 2.3 km/s, 5.4 ps, 2.8%; branch 3 at q = (1/7, 0, −1/5), ×2, 44 cm⁻¹, 4.4 km/s, 2.9 ps, 2.7%; branch 3 at q = (0, 1/5, 0), ×2, 48 cm⁻¹, 4.1 km/s, 2.3 ps, 2.5%; branch 3 at q = (1/7, 0, 0), ×2, 41 cm⁻¹, 4.7 km/s, 2.2 ps, 2.4%; branch 2 at q = (0, 1/5, 0), ×2, 28 cm⁻¹, 2.9 km/s, 4.3 ps, 2.4%; branch 2 at q = (1/7, 0, −1/5), ×2, 28 cm⁻¹, 3.1 km/s, 5.2 ps, 2.4%. The modes nearest Γ also stand for the longer waves that the mesh misses, so their shares, and those of the lowest frequencies, depend on the mesh. The four-phonon rates are sampled at random, so the lifetime and share of a mode that is scattered mostly that way can be far off.", "It would be 28% higher without four-phonon scattering, the same with one isotope of each element, and the same by relaxation times, which treat every collision as resisting the flow. Tunnelling between modes gives 57% of it, or 0.52 W/(m K), which is left out of the shares of the heat above. Our own correction for the longest sound waves, which phono3py's mesh samples poorly, gives 7% of the conductivity. In grains of 100 nm, whose walls scatter every phonon, it is 0.87 W/(m K), or 97% as much. That includes 0.52 W/(m K) of tunnelling, which was calculated again with the walls' scattering added to the modes' widths. Of the heat in those grains, tunnelling aside, half is carried below 48 cm⁻¹ and nine tenths below 203, and the lowest three branches carry 66%. With tunnelling, the conductivity within such a grain is 0.88 W/(m K) along a, 1.03 along b and 0.68 along c. Tunnelling isn't calculated again for the mean values without four-phonon scattering and with one isotope of each element, but is held at 0.52 W/(m K).", "By the fitted force constants, the lowest optical mode at Γ is 73 cm⁻¹, with 55% of its kinetic energy on K and 36% on O (17% on O3 and 13% on O6); and the lowest mode of the waves that double the cell, at q = (0, 0, 1/2), is 31 cm⁻¹, moving the atoms mostly along a, with 47% of its kinetic energy on O (13% on O7 and 10% on O6), 21% on S (13% on S2), 18% on Ca and 13% on K. Under 40 cm⁻¹ the fit can be off by tens of cm⁻¹, and can hide a weak instability. A mode can be low because its atoms are heavy, so these shares needn't show which atom is held most loosely.", "At 300 K its phonons are strongly damped. Heat then also shifts their frequencies, which is left out, and can change the value by a third or more. The widths and the four-phonon share may be too high, and the conductivity too low, since the crystal has stiff bonds, with phonons up to 3499 cm⁻¹, and where such bonds swing, as in a molecular ion, this method can overstate four-phonon scattering. Hydrogen's zero-point motion is large, and its effect on the force constants is left out. In our test, r²SCAN gave LiH 1.5 times its measured conductivity, and NaH 3 times a pressed pellet's.", "A separate calculation of its harmonic spectrum, by frozen waves, found no imaginary mode at its own wavevectors."]}, "run_times": {"this_property": ["Drawing of randomly displaced supercells: 3 s on 4 vCPUs (AMD EPYC).", "r²SCAN single point, 74 runs: from 6 s (96 atoms, 2 k-points) to 36 s (160 atoms, 6 k-points) on 16 vCPUs (AMD EPYC), summing to 19 min.", "r²SCAN DFPT permittivity and Born charges with their ground state (32 atoms, 24 k-points, further k-points of its own for the field's response): 24 s on 16 vCPUs (AMD EPYC).", "phono3py and FourPhonon, phonon Boltzmann transport with three-phonon scattering and randomly sampled four-phonon processes, after a fit of force constants to given forces (32 atoms, 175 three-phonon q-points): 12 min on 16 vCPUs (AMD EPYC).", "Together these used 8.3 vCPU-hours."]}}